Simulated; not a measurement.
{"title": "C₂H₅* + H* → C₂H₆(g), at two bonded surface atoms (Al–C₂H₅ and N–H) on AlN(10-10)", "sort": "recombinative desorption", "process": "epitaxy on AlN from the vapour, or its doping, pretreatment or contamination", "equation": "C₂H₅* + H* → C₂H₆(g)", "surface": "AlN(10-10): the unreconstructed m-plane. It is clean but for the reacting site. The site is two bonded surface atoms (Al and N), of which the first bears C₂H₅ and the second H. In the equation, * marks a group on the surface.", "series": [{"series": "recombinative desorption, as the reaction changes (crystal: AlN; face: (10-10); cover of the other sites: none; site: two bonded surface atoms)", "what_changes": "the reaction", "here": "C₂H₅* + H* → C₂H₆(g), at two bonded surface atoms (Al–C₂H₅ and N–H)"}, {"series": "recombinative desorption, as the crystal changes (reaction: C₂H₅* + H* → C₂H₆(g); face: (10-10); cover of the other sites: none; site: two bonded surface atoms)", "what_changes": "the crystal", "here": "AlN, at two bonded surface atoms (Al–C₂H₅ and N–H)"}, {"series": "recombinative desorption, as the face changes (reaction: C₂H₅* + H* → C₂H₆(g); crystal: AlN; cover of the other sites: none; at two bonded surface atoms (Al–C₂H₅ and N–H))", "what_changes": "the face", "here": "(10-10)"}, {"series": "recombinative desorption, as the site changes (reaction: C₂H₅* + H* → C₂H₆(g); crystal: AlN; face: (10-10); cover of the other sites: none)", "what_changes": "the site", "here": "at two bonded surface atoms (Al–C₂H₅ and N–H)"}], "method": {"slab": "The slab has 6 atomic layers, and was built at the bulk's r²SCAN+rVV10 lattice constants. Its lowest two layers are held, as is the underside's ending of H. The top's reconstruction and cover were chosen, and weren't tested against others. For this record DFT relaxed all but the 48 held atoms of the slab's 120 (Al₄₈C₂H₂₂N₄₈), in a periodic cell of 12.42 by 9.95 Å at 90° (1.23 nm²) that is 25 Å high.", "dft": "Plane-wave PAW DFT in our DFT code, with a cutoff of 510 eV (around which the plane waves fade out), a 2×2 mesh of k-points shifted from Γ by 0.5 and 0.5 of a step, Gaussian smearing of 0.02 eV and a dipole correction. Each gas is one molecule in a box, at the same cutoff. Structures were converged on r²SCAN+rVV10's own forces, to 0.03 eV/Å unless a doubt says otherwise, by our optimiser, in which a learned potential only chooses the next point. Each energy is then a single point with a search for lower electronic states, magnetic ones included. The values in HSE06-D3(BJ), rev-vdW-DF2, RPBE and ωB97M-V are such single points on r²SCAN+rVV10's structures, and not those methods' own minima or saddles. RPBE has no dispersion term, so can put a state that dispersion binds, as it does a large adsorbed molecule, far too high.", "search": "Paths were searched with the potential PET-MAD (PET-MAD-S 1.6, learned from r²SCAN without spin), with D3(BJ) added. From 1 choice of reacting atoms it relaxed 107 poses with the bonds half made, tried to climb from 13 of them to saddles, and drove the bonds from 10 other starts, and found 23 paths, repeats included. One of the lowest paths was then tried in DFT. Each saddle has a negative curvature in DFT, and was followed down on both sides. A lower path, or another reaction altogether, may exist.", "zero_point_terms": "They are harmonic, from the vibrations of 14 atoms at and around the reacting bonds, with all the others held. Each is for r²SCAN+rVV10's own states, and needn't suit a method whose value is between others.", "warnings": "The optimiser's points go through the program's interface for dynamics, which can warn of a trajectory's energy whenever the search jumps to an unrelated structure. A real change of electronic state at a given structure shows against its single point, and is then listed as a doubt."}, "known_errors": ["This sort of step missed our check against measurements. Against 6 measured barriers to the desorption of H₂ from Si, Ge and diamond, and of HCl and HBr from Ge, with zero-point terms added and the lowest of our mechanisms for each, r²SCAN+rVV10 was off by 0.33 eV on average (15% of their mean size), and too high in 4. On the same structures the error was 0.34 eV (15%) in HSE06-D3(BJ), 0.43 eV (19%) in rev-vdW-DF2, 0.49 eV (21%) in RPBE. Of 8 differences over 0.3 eV between those cases, r²SCAN+rVV10 had the right sign in 8, and was off by 0.63 eV (39%) on average. Most of the references rest on desorption peaks with an assumed prefactor, and are uncertain by about 15%. The largest misses, on diamond, are each for one mechanism. ", "In 94 random steps of this kind, a second search with two to four times the tries found a path more than 0.1 eV lower, or one with no barrier, in 6, where barriers averaged 1.0 eV. Six slower ones hadn't ended, and neither search can find a mechanism that wasn't among its routes.", "On our structures, mostly of non-metals, VASP's single points repeated 133 of r²SCAN+rVV10's barriers to 0.008 eV on average (1% of their mean size), and 159 reaction energies to 0.012 eV (1%). A finer k-mesh moved such values by under 0.01 eV on average (under 1%), and by 0.17 eV at most.", "Energies are electronic ones, extrapolated to no smearing, with no zero-point, thermal or entropy terms and no spin–orbit coupling. They hold for this slab and coverage, and the slab's size wasn't varied for this case."], "reacting_bonds": {"site_and_mechanism": "the two groups join and leave", "bonds_to_form": ["C114–H113"], "bonds_to_break": ["Al2–C114", "N6–H113"]}, "outcome": "One saddle was found on the path.", "values": [{"quantity": "barrier", "definition": "The energy of the saddle less that of the surface before the step.", "eV": {"r²SCAN+rVV10": 1.85, "HSE06-D3(BJ)": 1.93, "rev-vdW-DF2": 1.79, "RPBE": 1.78, "ωB97M-V": 2.07}, "agreement": "The slab's 4 methods with dispersion span 0.28 eV, or 15% of r²SCAN+rVV10's value.", "zero_point_term_to_add_eV": {"r²SCAN+rVV10": -0.11}}, {"quantity": "reverse barrier", "definition": "The energy of the saddle less that of the path's end.", "eV": {"r²SCAN+rVV10": 0.75, "HSE06-D3(BJ)": 0.77, "rev-vdW-DF2": 0.75, "RPBE": 0.8, "ωB97M-V": 0.93}, "agreement": "The slab's 4 methods with dispersion span 0.18 eV, or 24% of r²SCAN+rVV10's value.", "zero_point_term_to_add_eV": {"r²SCAN+rVV10": -0.12}}, {"quantity": "reaction energy", "definition": "The energy of the products apart less that of the surface before the step. It's negative where the step releases energy. The surface after is the lowest of 2 relaxed forms.", "eV": {"r²SCAN+rVV10": 1.61, "HSE06-D3(BJ)": 1.75, "rev-vdW-DF2": 1.45, "RPBE": 0.84, "ωB97M-V": 1.68}, "agreement": "The slab's 4 methods with dispersion agree on the sign, and span 0.30 eV, or 19% of r²SCAN+rVV10's value. RPBE, without dispersion, has the same sign as r²SCAN+rVV10.", "zero_point_term_to_add_eV": {"r²SCAN+rVV10": -0.03}}, {"quantity": "reaction energy before anything leaves", "definition": "The energy of the path's end less that of the surface before the step.", "eV": {"r²SCAN+rVV10": 1.11, "HSE06-D3(BJ)": 1.16, "rev-vdW-DF2": 1.04, "RPBE": 0.98, "ωB97M-V": 1.14}, "agreement": "The slab's 4 methods with dispersion agree on the sign, and span 0.12 eV, or 11% of r²SCAN+rVV10's value. RPBE, without dispersion, has the same sign as r²SCAN+rVV10.", "zero_point_term_to_add_eV": {"r²SCAN+rVV10": 0.01}}, {"quantity": "desorption energy of what leaves", "definition": "The energy of the products apart less that of the path's end. It includes the surface's relaxation afterwards, and no barrier to it was searched for.", "eV": {"r²SCAN+rVV10": 0.5, "HSE06-D3(BJ)": 0.59, "rev-vdW-DF2": 0.4, "RPBE": -0.14, "ωB97M-V": 0.54}, "agreement": "The slab's 4 methods with dispersion agree on the sign, and span 0.19 eV, or 38% of r²SCAN+rVV10's value. RPBE, without dispersion, has the opposite sign to r²SCAN+rVV10.", "zero_point_term_to_add_eV": {"r²SCAN+rVV10": -0.03}}], "rate_constants": {"about": "log₁₀ of rates in s⁻¹ over one saddle at one site, by harmonic transition-state theory. Each takes its method's energies, and r²SCAN+rVV10's quantum vibrations of the atoms that the zero-point terms cover, with those under 50 cm⁻¹ raised to that. The spread is that of the methods with dispersion. It isn't the whole error, since tunnelling, other paths, anharmonic motion and the other atoms' entropy are left out. None is given where a barrier is too low for the theory, or from a molecule that the method binds by under 3kT. They haven't been checked against measurements, and aren't rates of growth or etching.", "tables": [{"of": "From the surface before the step over the saddle.", "rates": [{"celsius": 1100, "log10_per_second": {"r²SCAN+rVV10": 6.9, "HSE06-D3(BJ)": 6.7, "rev-vdW-DF2": 7.2, "RPBE": 7.2, "ωB97M-V": 6.2}, "spread_in_decades": 1.0}, {"celsius": 1350, "log10_per_second": {"r²SCAN+rVV10": 8.0, "HSE06-D3(BJ)": 7.7, "rev-vdW-DF2": 8.1, "RPBE": 8.2, "ωB97M-V": 7.3}, "spread_in_decades": 0.8}, {"celsius": 1600, "log10_per_second": {"r²SCAN+rVV10": 8.7, "HSE06-D3(BJ)": 8.5, "rev-vdW-DF2": 8.9, "RPBE": 8.9, "ωB97M-V": 8.1}, "spread_in_decades": 0.8}]}, {"of": "Backwards from the path's end over the saddle. The molecule can desorb instead, so this doesn't rank gases by how readily they react.", "rates": [{"celsius": 1100, "log10_per_second": {"r²SCAN+rVV10": 10.2, "HSE06-D3(BJ)": 10.1, "rev-vdW-DF2": 10.2, "RPBE": null, "ωB97M-V": 9.5}, "spread_in_decades": 0.7}, {"celsius": 1350, "log10_per_second": {"r²SCAN+rVV10": 10.6, "HSE06-D3(BJ)": 10.5, "rev-vdW-DF2": null, "RPBE": null, "ωB97M-V": 10.0}}, {"celsius": 1600, "log10_per_second": {"r²SCAN+rVV10": null, "HSE06-D3(BJ)": 10.8, "rev-vdW-DF2": null, "RPBE": null, "ωB97M-V": 10.3}}]}]}, "states": {"about": "All of these are r²SCAN+rVV10's, unless a key names another method. An atom's number is its place in the cell, and a bonded neighbour is any atom within about 1.3 times the sum of the covalent radii, which at a saddle can be a mere contact. Energies count from the surface before the step, with any arriving gas far away. An imaginary wavenumber is from DFT's curvature along a direction that the optimiser's model gave, so its size is a lower limit. A slab's gap and edges are those of the whole thin slab at its k-points, surface states and underside included, so they aren't the material's own. Those points omit Γ, so they can overstate even the slab's gap, and serve only to compare states. Where a molecule has no bound empty level, its LUMO is a state of its box. The dipole is the whole cell's, and is positive where its positive end is on top.", "in_order": [{"state": "the surface before the step", "is": "a minimum", "energy_eV": 0.0, "lengths_Å": {"C114–H113": 2.85, "Al2–C114": 1.98, "N6–H113": 1.02}, "bonded_neighbours_Å": {"Al2": "N22 1.90, N23 1.90, N6 1.93, C114 1.98", "N6": "H113 1.02, Al27 1.88, Al26 1.89, Al2 1.93", "H113": "N6 1.02", "C114": "H119 1.09, H120 1.10, C115 1.54, Al2 1.98"}, "bader_charges_e": {"Al2": 2.46, "N6": -2.04, "H113": 0.34, "C114": -0.64}, "gap_eV": {"r²SCAN+rVV10": 3.35, "HSE06-D3(BJ)": 4.09}, "band_edges_from_the_vacuum_eV": {"r²SCAN+rVV10": {"highest_filled": -5.61, "lowest_empty": -2.26}, "HSE06-D3(BJ)": {"highest_filled": -6.11, "lowest_empty": -2.03}}, "dipole_e_Å": 1.07}, {"state": "the path's start", "is": "a minimum", "energy_eV": 0.0, "lengths_Å": {"C114–H113": 2.85, "Al2–C114": 1.98, "N6–H113": 1.02}}, {"state": "the saddle", "is": "a saddle", "energy_eV": 1.85, "lengths_Å": {"C114–H113": 1.39, "Al2–C114": 2.14, "N6–H113": 1.45}, "angles_deg": {"Al2–C114–H113": 53, "N6–H113–C114": 157}, "imaginary_wavenumber_per_cm": 1401, "bonded_neighbours_Å": {"Al2": "H113 1.72, N6 1.84, N22 1.85, N23 1.85, C114 2.14", "N6": "Al27 1.83, Al26 1.84, Al2 1.84", "H113": "C114 1.39, Al2 1.72", "C114": "H120 1.09, H119 1.11, H113 1.39, C115 1.53, Al2 2.14"}, "bader_charges_e": {"Al2": 2.5, "N6": -2.29, "H113": 0.29, "C114": -0.53}, "gap_eV": {"r²SCAN+rVV10": 3.39, "HSE06-D3(BJ)": 4.11}, "dipole_e_Å": 1.18}, {"state": "the path's end", "is": "a minimum", "energy_eV": 1.11, "lengths_Å": {"C114–H113": 1.1, "Al2–C114": 3.13, "N6–H113": 2.7}, "bonded_neighbours_Å": {"Al2": "N6 1.76, N22 1.84, N23 1.84", "N6": "Al2 1.76, Al27 1.82, Al26 1.83", "H113": "C114 1.10", "C114": "H120 1.09, H119 1.09, H113 1.10, C115 1.53"}, "bader_charges_e": {"Al2": 2.44, "N6": -2.42, "H113": -0.02, "C114": 0.0}, "gap_eV": {"r²SCAN+rVV10": 3.38, "HSE06-D3(BJ)": 4.13}, "dipole_e_Å": 1.28}, {"state": "the surface after the step", "is": "a minimum", "bonded_neighbours_Å": {"Al2": "N6 1.76, N23 1.84, N22 1.84", "N6": "Al2 1.76, Al27 1.83, Al26 1.83"}, "bader_charges_e": {"Al2": 2.43, "N6": -2.42}, "gap_eV": {"r²SCAN+rVV10": 3.45, "HSE06-D3(BJ)": 4.18}, "band_edges_from_the_vacuum_eV": {"r²SCAN+rVV10": {"highest_filled": -5.82, "lowest_empty": -2.37}, "HSE06-D3(BJ)": {"highest_filled": -6.3, "lowest_empty": -2.12}}, "dipole_e_Å": 0.98}, {"state": "the leaving gas", "is": "a molecule of C₂H₆", "lengths_Å": {"C114–H113": 1.09}, "bonded_neighbours_Å": {"H113": "C114 1.09", "C114": "H113 1.09, H120 1.09, H119 1.09, C115 1.52"}, "bader_charges_e": {"H113": -0.02, "C114": 0.06}, "homo_lumo_gap_eV": {"r²SCAN+rVV10": 8.36, "HSE06-D3(BJ)": 8.75}}]}, "structures": {"about": "Positions in Å of the reacting groups and the atoms that hold them, with the vacuum along +z. The slab is periodic in its plane, so two bonded atoms may be printed a cell apart. The minima and saddles are r²SCAN+rVV10's.", "the path's start": "Al2 4.63 2.41 13.85; N6 4.65 4.34 13.72; N22 3.11 1.87 12.86; N23 6.19 1.87 12.90; Al26 3.06 4.92 12.90; Al27 6.24 4.92 12.91; H113 4.64 4.62 14.70; C114 4.29 2.00 15.76; C115 2.77 1.93 16.02; H116 2.50 1.73 17.06; H117 2.28 2.90 15.79; H118 2.30 1.11 15.45; H119 4.73 1.03 16.04; H120 4.73 2.74 16.43", "the saddle": "Al2 4.65 2.50 13.64; N6 4.65 4.35 13.73; N22 3.10 1.85 12.86; N23 6.21 1.85 12.88; Al26 3.10 4.93 12.94; Al27 6.21 4.92 12.95; H113 4.57 3.59 14.97; C114 4.48 2.46 15.78; C115 3.04 2.21 16.25; H116 3.00 1.85 17.28; H117 2.44 3.12 16.19; H118 2.56 1.42 15.65; H119 5.01 1.50 15.67; H120 5.05 2.99 16.54", "the path's end": "Al2 4.65 2.59 13.53; N6 4.65 4.35 13.72; N22 3.09 1.86 12.88; N23 6.20 1.85 12.89; Al26 3.10 4.92 12.95; Al27 6.21 4.93 12.96; H113 3.70 2.87 15.78; C114 3.31 1.98 16.29; C115 1.81 1.82 16.04; H116 1.32 1.24 16.82; H117 1.30 2.78 15.99; H118 1.62 1.16 15.16; H119 3.86 1.09 15.98; H120 3.51 2.15 17.35"}, "run_times": ["relaxations with the learned potential PET-MAD and D3(BJ) (120 atoms): 55 s on 8 vCPUs (Intel Xeon).", "search for the step's paths with the learned potential PET-MAD and D3(BJ) (120 atoms): 1,731 s on 16 vCPUs (AMD EPYC).", "r²SCAN+rVV10 relaxation in our DFT code, with the learned potential PET-MAD choosing the steps, 3 runs (112 to 120 atoms): 51 to 141 s each on 16 vCPUs (Intel Xeon).", "r²SCAN+rVV10 single point in our DFT code, with a search for lower electronic states, 7 runs (112 to 120 atoms): 98 to 685 s each on 16 vCPUs (AMD EPYC, Intel Xeon).", "r²SCAN+rVV10 search for saddles and their ends in our DFT code, with the learned potential PET-MAD choosing the steps (120 atoms): 322 s on 16 vCPUs (AMD EPYC).", "r²SCAN+rVV10 relaxation of a molecule in our DFT code, with the learned potential PET-MAD choosing the steps (8 atoms): 61 s on 8 vCPUs (Intel Xeon).", "r²SCAN+rVV10 single point of a molecule in our DFT code, with a search for lower electronic states (8 atoms): 55 s on 8 vCPUs (Intel Xeon).", "rev-vdW-DF2 single point of a molecule in our DFT code, with a search for lower electronic states (8 atoms): 42 s on 8 vCPUs (Intel Xeon).", "RPBE single point of a molecule in our DFT code, with a search for lower electronic states (8 atoms): 27 s on 8 vCPUs (Intel Xeon).", "HSE06-D3(BJ) single point of a molecule in our DFT code, with a search for lower electronic states (8 atoms): 42 s on 8 vCPUs (Intel Xeon).", "ωB97M-V single point of a molecule in our DFT code, with a search for lower electronic states (8 atoms): 109 s on 8 vCPUs (Intel Xeon).", "rev-vdW-DF2 single point in our DFT code, with a search for lower electronic states (120 atoms): 58 s on 16 vCPUs (AMD EPYC).", "RPBE single point in our DFT code, with a search for lower electronic states (120 atoms): 40 s on 16 vCPUs (AMD EPYC).", "HSE06-D3(BJ) single point in our DFT code, with a search for lower electronic states (120 atoms): 17 s on one H100.", "ωB97M-V single point in our DFT code, with a search for lower electronic states (120 atoms): 39 s on one H100.", "rev-vdW-DF2 single points on 3 structures in our DFT code, with a search for lower electronic states (120 atoms): 125 s on 16 vCPUs (AMD EPYC).", "RPBE single points on 3 structures in our DFT code, with a search for lower electronic states (120 atoms): 151 s on 16 vCPUs (AMD EPYC).", "HSE06-D3(BJ) single points on 3 structures in our DFT code, with a search for lower electronic states (120 atoms): 108 s on one H100.", "ωB97M-V single points on 3 structures in our DFT code, with a search for lower electronic states (120 atoms): 137 s on one H100.", "r²SCAN+rVV10 force constants by finite differences in our DFT code, 4 runs (112 to 120 atoms): 727 to 2,161 s each on 16 vCPUs (AMD EPYC, Intel Xeon).", "r²SCAN+rVV10 force constants by finite differences in our DFT code (8 atoms): 345 s on 8 vCPUs (Intel Xeon)."]}